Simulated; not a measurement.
{"formula": "VW4Se10", "space_group": "R3m", "property": "lattice thermal conductivity", "of": {"temperature_K": 600}, "method": {"name": "the phonons' Boltzmann equation with three-phonon, four-phonon and isotope scattering but none by electrons or spins, and wave-like tunnelling between branches, on forces from r²SCAN+rVV10", "program": "The DFT code, phono3py 4.13 and FourPhonon 1.3, with our own scripts for the force constants", "known_error": "In our test of r²SCAN+rVV10 near 300 K on 14 crystals of layers or chains, and none of molecules, it was typically a factor of 1.4 from the measured value, and mostly too high. None of those was a metal or a magnet, or held hydrogen."}, "notes": ["The conductivity is a mean over directions, for the perfect lattice as it is at 0 K, whether or not that survives to this temperature.", "The force constants were fitted to the forces in 92 randomly displaced supercells, without the long-range forces of Born charges, which need a gap.", "The forces are those of the ferromagnetic state that was calculated, at 0 K. Heat that the spins carry is left out, and so is their scattering of phonons. That scattering would lower the lattice's part, above all where the spins are disordered.", "The strongest bonds set the cubic forces' share, which says little of a loosely held atom.", "The carriers' medians are weighted by the heat that each mode carries, and that of the free path needn't be the product of the other two. These medians follow whichever modes still carry the heat, so more scattering can raise them.", "Branches are counted from the lowest at each wavevector.", "The phonons' mesh has 441 wavevectors, and a listed mode's share of the heat is that of all its equivalent wavevectors together. The modes nearest Γ also stand for the longer waves that the mesh misses, so their shares, and those of the lowest frequencies, depend on the mesh.", "The grains' walls are taken to scatter every phonon.", "The crystal is taken as perfectly ordered, and any mixing of its elements on one kind of site, as in a solid solution, would usually lower the conductivity, and greatly if their masses differ widely.", "An element's sites are numbered in the order in which the structure lists them.", "The heat capacity and the diffusivity too are the vibrations' alone.", "The supercells' electrons are smeared by 0.2 eV, which weakens any anomaly that comes from the Fermi surface.", "Wavevectors q are in the reciprocal axes of the conventional cell.", "The values leave out spin–orbit coupling.", "The remaining notes are on the crystal's structure and ground state.", "r²SCAN+rVV10 can give a metal moments that are too large, or that the real one lacks, and can choose the wrong order."], "caution": "Some of these results are doubtful; see the notes after them.", "structure": {"cell": {"a": 3.308, "c": 98.1}, "sites": [["V", "3a", 0, 0, 0], ["W", "3a", 0, 0, 0.2], ["W", "3a", 0, 0, 0.3994], ["W", "3a", 0, 0, 0.6002], ["W", "3a", 0, 0, 0.7997], ["Se", "3a", 0, 0, 0.1161], ["Se", "3a", 0, 0, 0.1499], ["Se", "3a", 0, 0, 0.3171], ["Se", "3a", 0, 0, 0.3495], ["Se", "3a", 0, 0, 0.5163], ["Se", "3a", 0, 0, 0.5502], ["Se", "3a", 0, 0, 0.7157], ["Se", "3a", 0, 0, 0.7496], ["Se", "3a", 0, 0, 0.9166], ["Se", "3a", 0, 0, 0.9505]], "relaxed_in": "r²SCAN+rVV10", "starting_structure": "a calculated one, made by putting other elements into a structure from the Materials Project or the Crystallography Open Database and relaxing it with the learned potential PET-OMat"}, "values": {"conductivity_W_per_m_K": 18, "conductivity_by_axis_W_per_m_K": null, "isotopically_pure_conductivity_W_per_m_K": 19, "conductivity_in_100_nm_grains_W_per_m_K": 9.8, "frequency_below_which_heat_is_carried_in_100_nm_grains_cm-1": {"50%": 76, "90%": 121}, "percent_of_heat_by_the_lowest_three_branches_in_100_nm_grains": 21, "lattice_thermal_diffusivity_mm2_per_s": 9.0, "isochoric_heat_capacity_MJ_per_m3_K": 1.97, "heat_carriers": {"median_free_path_nm": 75, "median_speed_km_per_s": 2.5, "median_lifetime_ps": 26, "percent_of_heat_capacity_that_carries_half_the_heat": 3.0}, "frequency_below_which_heat_is_carried_cm-1": {"50%": 75, "90%": 107}, "percent_of_heat_by_frequency_cm-1": {"0 to 80": 66, "80 to 100": 16, "100 to 120": 12, "120 to 140": 3, "over 140": 3}, "percent_of_heat_by_branch": {"1": 7, "2": 6, "3": 5, "4": 5, "5": 4, "6": 7, "7 to 45": 66}, "modes_that_carry_the_most_heat": [{"branch": 11, "at": "q = (1/7, 0, 2/3)", "equivalent_wavevectors": 6, "frequency_cm-1": 74, "speed_km_per_s": 3.8, "lifetime_ps": 42, "percent_of_heat": 1.9}, {"branch": 12, "at": "q = (1/7, 0, 0)", "equivalent_wavevectors": 6, "frequency_cm-1": 74, "speed_km_per_s": 3.8, "lifetime_ps": 38, "percent_of_heat": 1.8}, {"branch": 11, "at": "q = (1/7, 0, 1)", "equivalent_wavevectors": 6, "frequency_cm-1": 74, "speed_km_per_s": 3.8, "lifetime_ps": 42, "percent_of_heat": 1.8}, {"branch": 12, "at": "q = (0, 1/7, 1/3)", "equivalent_wavevectors": 6, "frequency_cm-1": 74, "speed_km_per_s": 3.8, "lifetime_ps": 37, "percent_of_heat": 1.8}, {"branch": 11, "at": "q = (1/7, 0, 4/3)", "equivalent_wavevectors": 6, "frequency_cm-1": 74, "speed_km_per_s": 3.8, "lifetime_ps": 42, "percent_of_heat": 1.7}, {"branch": 12, "at": "q = (0, 1/7, 2/3)", "equivalent_wavevectors": 6, "frequency_cm-1": 74, "speed_km_per_s": 3.8, "lifetime_ps": 36, "percent_of_heat": 1.6}, {"branch": 13, "at": "q = (0, 1/7, 1)", "equivalent_wavevectors": 6, "frequency_cm-1": 75, "speed_km_per_s": 3.7, "lifetime_ps": 36, "percent_of_heat": 1.5}, {"branch": 13, "at": "q = (0, 1/7, 4/3)", "equivalent_wavevectors": 6, "frequency_cm-1": 75, "speed_km_per_s": 3.7, "lifetime_ps": 36, "percent_of_heat": 1.4}], "heat_capacity_weighted_anharmonic_linewidth_percent_of_frequency": 0.75, "cubic_forces_at_classical_thermal_displacements_percent_of_harmonic": 18, "four_phonon_percent_of_heat_carrying_phonons_scattering": 6, "tunnelling_percent_of_conductivity": 0}, "ground_state": {"method": "r²SCAN+rVV10", "program": "dft", "energy_above_hull_meV_per_atom": 3, "magnetic_order": "ferromagnetic", "kind_of_order_is_decided_in_this_method": false}, "notes_on_the_results": {"notes": ["The values by direction aren't settled, since the mesh of phonons is too coarse for them.", "In r²SCAN+rVV10 the crystal has no gap, or one of under 0.1 eV. Heat that electrons carry, which is most of a good metal's, is left out, and so is their scattering of phonons. In our test, InAs, InSb and black phosphorus, whose calculated gaps are under 0.1 eV, came within 13% of their measured conductivities. Cu, TiC and θ-TaN came within 15% of the lattice's part in published calculations that have that scattering, but W was 4 times as high. Al was about 2 to 3.5 times as high as published even without it. TiN, HfN, TaC and NbC, which were checked for their high values, were 4 to 9 times as high as published lattice parts.", "The conductivity would be 8% higher without four-phonon scattering, and 16% lower in the relaxation-time approximation.", "Our own correction for the longest sound waves, which phono3py's mesh samples poorly, gives 10% of the conductivity.", "By the fitted force constants, the lowest optical mode at Γ is 12 cm⁻¹, moving the atoms mostly perpendicular to c, with 53% of its kinetic energy on W (21% on W2 and 18% on W3) and 46% on Se; and the lowest mode of the waves that double the cell, at q = (0, 0, 3/2), is 6 cm⁻¹, moving the atoms mostly perpendicular to c, with 54% of its kinetic energy on W (19% on W4 and 19% on W1) and 46% on Se. Under 40 cm⁻¹ the fit can be off by tens of cm⁻¹, and can hide a weak instability. A mode can be low because its atoms are heavy, so these shares needn't show which atom is held most loosely.", "In its harmonic spectrum, by frozen waves, a mode at Γ or on the zone's boundary is too soft, beside the calculation's noise, to be sure of its frequency or that it's real.", "The remaining notes are on the crystal's structure and ground state.", "The crystal's relaxation moved far from the starting structure.", "The magnetic order is undecided, since the lowest states are too close to rank with confidence.", "The V ions lie on a symmetry axis and, by a rough count from the net moment, may have their d level partly filled, and no run started from a Jahn–Teller distortion that alternates from ion to ion. So r²SCAN+rVV10 could have missed a gap that needs such a distortion, or an order of the orbitals or charges.", "The ground state's bands, in r²SCAN+rVV10, touch or overlap only slightly, and that functional can close a real gap."]}, "run_times": {"this_property": ["Drawing of randomly displaced supercells: 2 s on 4 vCPUs (AMD EPYC).", "r²SCAN+rVV10 single point, 96 runs (spin-polarised): from 58 s (45 atoms, 24 k-points) to 3.9 min (75 atoms, 24 k-points) on 16 vCPUs (AMD EPYC), summing to 3.1 h.", "phono3py and FourPhonon, phonon Boltzmann transport with three-phonon scattering and randomly sampled four-phonon processes, after a fit of force constants to given forces (15 atoms, 441 three-phonon q-points): 6.1 min on 16 vCPUs (AMD EPYC).", "Together these used 52 vCPU-hours."]}}